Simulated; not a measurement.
{"subject": "Diffusion of one S adatom on bare α-quartz SiO₂(0001), closed by siloxane bridges", "series": ["Adatoms on bare α-quartz SiO₂(0001), closed by siloxane bridges, in which the adatom changes", "S adatoms on bare faces of compounds and semiconductors, in which the substrate changes"], "substrate": "The cell has H₁₄O₇₇Si₃₅ and one adatom, in 12.88 × 12.88 Å at 120°, and is 23.4 Å high. The slab was cut from the bulk crystal, with five planes of Si. Its lowest layers are held at the bulk's places, and their cut bonds are capped with OH. Its top was annealed with the learned potential PET-MAD-S 1.6, and r²SCAN+rVV10 then chose among several forms. Its lattice constants are r²SCAN+rVV10's. Its highest filled level lies at its back. The clean slab was relaxed in each semilocal method, also from one random shake, which found nothing lower by over 0.02 eV.", "method": {"r²SCAN+rVV10": "Plane-wave PAW in the DFT code, with a cutoff of 570 eV (the middle of a smooth one), 2 × 2 k-points centred on Γ, Gaussian smearing of 0.01 eV extrapolated to zero, and a dipole correction. Spin is collinear, with a free moment. Each site and saddle is converged to 0.03 eV/Å on DFT's own forces, and each saddle's DFT curvature along its path is negative or nearly zero, unless a doubt says otherwise. Forces had an SCF tolerance of 1e-6 eV an atom, which is looser than the default. Each energy had the default, and the program's search for lower electronic states.", "rev-vdW-DF2": "Converged in the same way in the same cell, with a cutoff of 510 eV. Its points began at r²SCAN+rVV10's, and it had no search of its own for other sites or paths.", "PBEsol": "Converged in the same way in the same cell, with a cutoff of 510 eV. Its points began at r²SCAN+rVV10's, and it had no search of its own for other sites or paths.", "HSE06+D3(BJ)": "Single points on r²SCAN+rVV10's structures, at 510 eV, with the search for lower electronic states. D3 has its published weights, under which its coefficients can jump along a path, so the barriers are HSE06's without it. Only each route's highest saddle was repeated.", "search": "The learned potential PET-MAD-S v1.6.0 and then PET-OMat-S v1.0.0, corrected to this case's 366 r²SCAN+rVV10 points, proposed the structures. From 18 unlike places it found 18 sites and traced 21 paths between sites. Exchange with the surface's atoms isn't covered. Every energy here is DFT's, but which sites a saddle joins, and the stability of each point in other directions, rest on that corrected potential. Routes that stop at a minimum beneath the surface weren't sought.", "left_out": "The energies have no zero-point or thermal part, and no spin–orbit coupling. The cell is neutral, and the surface has no defects but those named."}, "known_errors": ["Against 87 measured barriers on flat faces, mostly of metals, r²SCAN+rVV10's median error is 26% (0.08 eV), more often too high than too low, which misses our mark of 20%. Between cases that share an adatom or a substrate and differ by over 0.1 eV, it has the right order in 169 of 186 pairs, with a mean error of 47% of the mean difference. The measurements have errors too, and those of different laboratories sometimes differ severalfold. Only 9 of them aren't on metals (Ge(001), Si(001), TiO2(110), graphene), and there the median error is 31% (0.09 eV), or 26% in PBEsol.", "Against 26 measured adsorption energies of metal atoms, nearly all on metals, r²SCAN+rVV10's median error is 26% (0.53 eV; always guessing the measured median gives 15%), and it binds too strongly in 21. That misses our mark of 10%.", "A harder search from other starts, begun on another potential, was made for 19 random cases of this sort (4 slower ones, on the less symmetric faces above all, had not ended, and may do worse). It changed 1 of 18 barriers by over 0.03 eV (+0.12 eV), and 3 more had a value in only one of the searches. Rearranged structures are only met by chance, and it met one over 0.1 eV below the usual search's lowest in 4 of those cases. In one its lowest site was 0.1 eV (3%) lower.", "Thicker or wider slabs of this sort weren't tried with an adatom."], "meanings": "An adsorption energy is from the clean slab and the free atom, and is negative where the atom binds. A barrier for hopping is the highest saddle on the lowest route that was found from the adatom's lowest site to a copy of it, less that site's energy. A structure counts as rearranged, and not as a site, if an atom of the slab has left its place, or if the adatom lies over 2 Å below where it would touch the slab from above (by covalent radii).", "doubts": ["Some of these results are doubtful; see the notes after them."], "energies_eV": {"barrier for hopping, in the easiest direction": {"r²SCAN+rVV10": 0.038, "rev-vdW-DF2": 0.032, "PBEsol": 0.01, "HSE06": 0.008}, "adsorption energy": {"r²SCAN+rVV10": -0.169, "rev-vdW-DF2": -0.163, "PBEsol": -0.058, "HSE06+D3(BJ)": -0.197}}, "not_found": ["r²SCAN+rVV10 has no barrier for hopping in any other direction, as its search was stopped before it had converged both the site and the saddle."], "agreement_between_methods": ["The barrier for hopping spans 0.030 eV among these 4 methods, or 136% of their mean size.", "The adsorption energy spans 0.139 eV among these 4 methods, or 95% of their mean size.", "They agree on the sign of each energy that more than one of them gives."], "rates_per_second": {"about": "At 25, 100, 250 and 400 °C, for crossing one copy of that saddle from the site that its barrier counts from, by transition-state theory with no tunnelling or recrossing. The prefactors haven't been checked against measurements, and an error of 0.1 eV in a barrier changes a rate 49-fold at 25 °C and 5.6-fold at 400 °C.", "hopping, in the easiest direction": {"prefactor": "6.2e12, 7.8e12, 1.1e13, 1.4e13 (assumed to be kT/h, so these rates may be tenfold off or more)", "note": "The barrier is under 3 kT from 25 °C in r²SCAN+rVV10, rev-vdW-DF2, PBEsol and HSE06. The motion is then no longer by separate hops, and the rate is only a scale.", "r²SCAN+rVV10": "1.4e12, 2.4e12, 4.7e12, 7.3e12", "rev-vdW-DF2": "1.8e12, 2.9e12, 5.4e12, 8.1e12", "PBEsol": "4.2e12, 5.7e12, 8.7e12, 1.2e13", "HSE06": "4.6e12, 6.1e12, 9.1e12, 1.2e13", "fastest_over_slowest": "3.2, 2.5, 1.9, 1.7"}}, "routes_in_r²SCAN+rVV10": {"barrier for hopping, in the easiest direction": "On the corrected potential the route has 4 moves, of 1.6, 1.1, 1.0 and 1.3 Å, and advances by (0.9, -4.8) Å."}, "sites_and_saddles_in_r²SCAN+rVV10": {"lowest site": {"nearest_neighbours_A": "1 O at 3.10, 1 O at 3.16, 1 O at 3.62, 1 O at 3.82, 1 Si at 4.04, 1 Si at 4.06", "height_over_the_clean_slab's_outermost_atom_A": 2.58, "most_displaced_atom_of_the_slab": "O, by 0.01 Å", "adatom's_Bader_charge_e": 0.0, "adatom's_Hirshfeld_moment_muB": 1.93, "cell's_moment_muB": 2.0, "highest_filled_and_lowest_empty_level_at_the_sampled_k_points_from_the_vacuum_eV": {"r²SCAN+rVV10": [-6.28, -4.98], "HSE06+D3(BJ)": [-6.87, -4.57]}, "atoms_around_the_adatom_A": "S 0.00 0.00 0.00; O -0.04 -1.71 -2.58; O 1.02 1.37 -2.66; O -2.15 0.76 -2.82; O 2.45 -0.84 -2.81; Si 1.41 -2.00 -3.21; Si 2.37 0.71 -3.22; O -0.96 3.07 -2.58; O -2.66 -1.82 -2.66"}, "saddle of the hop in the easiest direction": {"energy_over_the_lowest_site_eV": 0.038, "nearest_neighbours_A": "1 O at 2.97, 1 Si at 3.64, 1 O at 3.64, 1 O at 3.81", "height_over_the_clean_slab's_outermost_atom_A": 2.89, "most_displaced_atom_of_the_slab": "O, by 0.02 Å", "adatom's_Bader_charge_e": 0.0, "adatom's_Hirshfeld_moment_muB": 1.94, "cell's_moment_muB": 2.0, "highest_filled_and_lowest_empty_level_at_the_sampled_k_points_from_the_vacuum_eV": {"r²SCAN+rVV10": [-6.36, -5.07], "HSE06+D3(BJ)": [-6.96, -4.67]}, "adatom's_rough_share_of_the_motion_along_the_path": 1.0, "atoms_around_the_adatom_A": "S 0.00 0.00 0.00; O -0.58 0.14 -2.91; Si 0.88 -0.14 -3.53; O 1.39 -1.56 -2.98; O 1.91 1.01 -3.14; Si -1.86 -0.63 -3.54; O -1.77 -2.17 -3.12"}}, "clean_surface": {"band_edges_on_a_Γ_centred_3x3_mesh_from_the_vacuum_eV": {"r²SCAN+rVV10": [-8.75, -2.25], "HSE06+D3(BJ)": [-9.68, -1.99]}, "the_same_at_the_k_points_of_the_adatom's_runs,_which_can_miss_the_edges": {"r²SCAN+rVV10": [-8.75, -2.25], "HSE06+D3(BJ)": [-9.68, -1.99]}}, "free_atom": {"moment_muB": {"r²SCAN+rVV10": 2.0, "rev-vdW-DF2": 2.0, "PBEsol": 2.0, "HSE06+D3(BJ)": 2.0}}, "notes_on_the_results": {"doubts": ["The search in r²SCAN+rVV10 ended with a site or path that DFT hadn't converged and that might change a barrier."]}, "run_times": ["r²SCAN+rVV10 relaxation of a clean slab (126 atoms): 133 s on 16 vCPUs (AMD EPYC).", "search for sites and paths on the learned potential PET-MAD-S v1.6.0 (127 atoms): 10,799 s on 16 vCPUs (AMD EPYC).", "r²SCAN+rVV10 single points that steer the search in the DFT code, 40 runs (127 atoms): 206 to 4,304 s each on 16 vCPUs (AMD EPYC, AMD EPYC 9755, Intel Xeon, Intel Xeon 6975P-C).", "search for sites and paths on the learned potential PET-OMat-S v1.0.0, corrected to the DFT points so far, 9 runs (127 atoms): 721 to 2,057 s each on 16 vCPUs (AMD EPYC, Intel Xeon).", "r²SCAN+rVV10 points that settle a minimum, and its search for lower states, in the DFT code, 3 runs (127 atoms): 1,882 to 5,568 s each on 16 vCPUs (Intel Xeon, Intel Xeon Platinum 8259CL).", "r²SCAN+rVV10 points that settle a saddle, and its search for lower states, in the DFT code, 34 runs (127 atoms): 887 to 18,711 s each on 16 vCPUs (AMD EPYC, AMD EPYC 9755, Intel Xeon, Intel Xeon 6975P-C, Intel Xeon Platinum 8259CL, Intel Xeon Platinum 8488C).", "r²SCAN+rVV10 points that settle a saddle, and its search for lower states, in the DFT code (127 atoms): 504 s on 32 vCPUs (AMD EPYC).", "r²SCAN+rVV10 single point of a clean slab, with the search for lower states, in the DFT code (126 atoms): 94 s on 16 vCPUs (AMD EPYC).", "r²SCAN+rVV10 states of a free atom in the DFT code (1 atoms): 321 s on 8 vCPUs (AMD EPYC).", "r²SCAN+rVV10 single point of a clean slab, for its band edges, in the DFT code (126 atoms): 9 s on one H200.", "r²SCAN+rVV10 single points for the adatom's vibrations in the DFT code, 2 runs (127 atoms): 36 to 60 s each on one H100.", "rev-vdW-DF2 relaxation of a clean slab, 2 runs (126 atoms): 51 to 111 s each on 16 vCPUs (AMD EPYC).", "rev-vdW-DF2 single point of a clean slab, with the search for lower states, in the DFT code (126 atoms): 117 s on 16 vCPUs (AMD EPYC).", "rev-vdW-DF2 states of a free atom in the DFT code (1 atoms): 233 s on 8 vCPUs (AMD EPYC 9755).", "rev-vdW-DF2 points that settle a minimum, and its search for lower states, in the DFT code (127 atoms): 48 s on one H100.", "rev-vdW-DF2 points that settle a saddle, and its search for lower states, in the DFT code (127 atoms): 73 s on one H100.", "PBEsol relaxation of a clean slab, 2 runs (126 atoms): 35 to 86 s each on 16 vCPUs (AMD EPYC).", "PBEsol single point of a clean slab, with the search for lower states, in the DFT code (126 atoms): 106 s on 16 vCPUs (AMD EPYC).", "PBEsol states of a free atom in the DFT code (1 atoms): 117 s on 8 vCPUs (AMD EPYC).", "PBEsol points that settle a minimum, and its search for lower states, in the DFT code (127 atoms): 52 s on one H100.", "PBEsol points that settle a saddle, and its search for lower states, in the DFT code (127 atoms): 80 s on one H100.", "HSE06+D3(BJ) single point of a clean slab, with the search for lower states, in the DFT code (126 atoms): 33 s on one H200.", "HSE06+D3(BJ) states of a free atom in the DFT code (1 atoms): 164 s on 8 vCPUs (AMD EPYC).", "HSE06+D3(BJ) single point of a clean slab, for its band edges, in the DFT code (126 atoms): 13 s on one H100.", "HSE06+D3(BJ) single points, with the search for lower states, in the DFT code (127 atoms): 194 s on one H100."]}